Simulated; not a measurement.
{"formula": "CaZnSiO4", "space_group": "Cmcm", "property": "band gap", "method": {"name": "HSE06, without phonons or spin–orbit coupling, but for the values that name the coupling", "program": "dft"}, "notes": ["Coordinates of k are in the reciprocal axes of the conventional cell."], "structure": {"cell": {"a": 5.976, "b": 9.013, "c": 6.248}, "sites": [["Ca", "4a", 0, 0, 0], ["Zn", "4c", 0, 0.3412, 0.25], ["Si", "4c", 0, 0.6389, 0.25], ["O", "8f", 0, 0.2577, 0.5357], ["O", "8g", 0.2147, 0.5234, 0.25]], "relaxed_in": "r²SCAN", "starting_structure": "a calculated one from the Alexandria database"}, "values": {"band_gap_eV": 4.89, "gap_type": "indirect, but nearly direct", "valence_top_at": "zone-boundary point k = (0, 1, 0)", "conduction_bottom_at": "Γ", "least_direct_gap_eV": 4.91, "least_direct_gap_at": "Γ", "band_gap_with_spin_orbit_eV": 4.89}, "ground_state": {"method": "r²SCAN", "program": "dft", "energy_above_hull_meV_per_atom": 54, "band_gap_eV": 3.69, "magnetic_order": "none"}, "notes_on_the_results": {"notes": ["Spin–orbit coupling doesn't change the gap in r²SCAN on this structure, and so is taken not to change HSE06's."], "on_the_method": {"known_error": "In our tests on crystals other than halides to which it gave 4 to 6 eV, HSE06 missed 14 measured band gaps by 0.4 eV on average, nearly always too narrow, and 28 edges of absorption by as much, either way."}}, "run_times": {"this_property": ["HSE06 single point with band energies (14 atoms, 36 k-points, bands at 3 k-points): 19 s on 16 vCPUs (AMD EPYC).", "r²SCAN+SOC single point with band energies (14 atoms, 60 k-points, with a search for the band edges over many further k-points): 16 s on 16 vCPUs (AMD EPYC).", "Together these used 9.3 vCPU-minutes.", "Of these, the runs added for a study of the band edges with spin–orbit coupling (methods run: r²SCAN+SOC) used 4.3 vCPU-minutes.", "A calculation may also rest on runs that weren't added for it."]}}